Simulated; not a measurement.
{"formula": "TiMnIrZn", "space_group": "F-43m", "property": "orbital make-up of the electronic states", "method": {"name": "r²SCAN, with Löwdin's projections of the states", "program": "our DFT code", "known_error": "In our tests on 61 crystals, our DFT code and VASP agreed within 0.05 eV on a centre and 1 point on a share nine times in ten, but another choice of orbitals often changes a share by 10 to 60% of itself, and typically moves a centre by 0.1 eV, or by 0.3 for an early metal's d and 0.7 for a metal's p."}, "notes": ["Our DFT code projects the states on free atoms' orbitals, made orthogonal by Löwdin's method, and our own script averages over energy, so counts and shares are approximate.", "A shell's centre is the mean energy of the middle 80% of its filled states, over all its element's atoms, and its marks are the means around their 10% and 90% points. Its count includes its share of the bonds, so a formally empty shell has one too.", "In our tests against measurement (in arXiv:1505.05245 and arXiv:2007.11150), r²SCAN put the d states of Zn and Cd 1.6 to 3.2 eV too high.", "Energies are from the Fermi level, and states are counted down to −12 eV, or −17 for Ti 3d and Zn 3d. A shell may have gaps between its marks, so its centre is a mean and needn't be a level. Weight in a distant band can pull a mark far out, and the centre too.", "Densities of states are of both spins, and are converged to about 5%, except beside narrow peaks and in dips. Those at the Fermi level are averaged over about 0.1 eV, so beside a steep edge they take in its tail.", "The rest of the states lies in shells that aren't named, such as most elements' outer s, or in no orbital, as between the atoms. Most metals' empty p shells aren't projected on, so their neighbours' counts and shares take in part of that weight.", "These states are calculated without spin–orbit coupling, which would split Ir 5d.", "The remaining notes are on the crystal's structure and ground state.", "r²SCAN can give a metal moments that are too large, or that the real one lacks, and can choose the wrong order."], "values": {"filled_shells": {"Ti 3d": {"electrons_per_atom": 3.1, "centre_eV": -2.53, "lower_mark_eV": -5.3, "upper_mark_eV": -0.7}, "Mn 3d": {"electrons_per_atom": 5.6, "centre_eV": -3.57, "lower_mark_eV": -5.0, "upper_mark_eV": -1.6}, "Ir 5d": {"electrons_per_atom": 8.2, "centre_eV": -3.37, "lower_mark_eV": -5.4, "upper_mark_eV": -2.0}, "Zn 3d": {"electrons_per_atom": 9.9, "centre_eV": -7.58, "lower_mark_eV": -7.7, "upper_mark_eV": -7.0}}, "states_at_the_fermi_level_per_eV_per_atom": 0.59, "mean_states_per_eV_per_atom_in_ranges_from_the_fermi_level": {"−1.5 to 0 eV": 0.49, "−0.3 to 0 eV": 0.35, "0 to 0.3 eV": 0.95, "0 to 1.5 eV": 0.8}, "shares_at_the_fermi_level_percent": {"Ti 3d": 39, "Mn 3d": 31, "Ir 5d": 11, "the rest": 18}, "states_at_the_fermi_level_per_eV_per_atom_of_its_element": {"Ti 3d": 0.91, "Mn 3d": 0.74, "Ir 5d": 0.25, "Zn 3d": 0.012}}, "structure": {"cell": {"a": 6.123}, "sites": [["Ti", "4a", 0, 0, 0], ["Mn", "4c", 0.25, 0.25, 0.25], ["Ir", "4d", 0.75, 0.75, 0.75], ["Zn", "4b", 0.5, 0.5, 0.5]], "relaxed_in": "r²SCAN", "starting_structure": "a calculated one from the Open Quantum Materials Database"}, "ground_state": {"method": "r²SCAN", "program": "our DFT code", "energy_above_hull_meV_per_atom": 29, "magnetic_order": "ferromagnetic"}, "notes_on_the_results": {"notes": ["Within 1.5 eV of the Fermi level the density of states, per eV and atom and averaged over about 0.1 eV, is highest (1.26) at +0.35 eV. It stays above half of that from +0.03 to +0.93 eV. Within 1.5 eV of the Fermi level it is lowest (0.18) at −0.85 eV."]}, "run_times": {"this_property": ["Our DFT code, r²SCAN single point with density of states (4 atoms, 10×10×10 k-mesh, 19×19×19 k-mesh for the density of states, spin-polarised): 65 s on 4 vCPUs (Intel Xeon)."]}}